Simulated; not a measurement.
{"formula": "SrTiNiP2", "space_group": "I-4m2", "property": "band gap", "method": {"name": "HSE06, without phonons or spin–orbit coupling, but for the values that name the coupling", "program": "dft", "known_error": "In our tests on eight compounds of Cr, Fe, Co or Ni without moments, HSE06's gap was always wider than the measured one, by 0.5 to 2.3 eV, about as much as it lay above plain r²SCAN's."}, "notes": ["HSE06's band edges were sought on its k-mesh, at points where the ground state's bands lie at or near their edges, and where its own levels pointed to a narrower gap. So a place that symmetry doesn't fix is usually taken from those bands, and is only rough.", "The change that spin–orbit coupling makes to the gap is from HSE06 made self-consistent with it.", "Coordinates of k are in the reciprocal axes of the conventional cell."], "caution": "The crystal's structure or ground state is in some doubt; see the notes after the results.", "values": {"band_gap_eV": 0.46, "gap_type": "indirect", "valence_top_at": "zone-boundary point k = (0, 0, 1)", "conduction_bottom_at": "zone-boundary point k = (0.5, 0.5, 0)", "least_direct_gap_eV": 0.58, "least_direct_gap_at": "near k = (0, 0, 0.59)", "band_gap_with_spin_orbit_eV": 0.43, "least_direct_gap_with_spin_orbit_eV": 0.55}, "structure": {"cell": {"a": 3.887, "c": 12.423}, "sites": [["Sr", "2a", 0, 0, 0], ["Ti", "2c", 0, 0.5, 0.25], ["Ni", "2d", 0, 0.5, 0.75], ["P", "4e", 0, 0, 0.3588]], "relaxed_in": "r²SCAN", "starting_structure": "a calculated one from the Alexandria database"}, "ground_state": {"method": "r²SCAN", "program": "dft", "energy_above_hull_meV_per_atom": 46, "band_gap_eV": 0.0, "magnetic_order": "none"}, "notes_on_the_results": {"notes": ["The remaining notes are on the crystal's structure and ground state.", "The ground state's bands, in r²SCAN, touch or overlap only slightly, and that functional can close a real gap."]}, "run_times": {"this_property": ["HSE06 single point with band energies, 4 runs (5 atoms, 147 k-points): from 14 s (bands at 6 k-points) to 17 s (bands at 5 k-points) on 16 vCPUs (AMD EPYC), summing to 62 s.", "r²SCAN+SOC single point with band energies (5 atoms, 288 k-points, with a search for the band edges over many further k-points): 9 s on 16 vCPUs (AMD EPYC).", "HSE06+SOC single point with band energies, 3 runs (5 atoms, 147 k-points): from 73 s to 1.8 min (both of those: bands at 5 k-points) on 16 vCPUs (AMD EPYC), summing to 4.4 min.", "Together these used 89 vCPU-minutes."]}}